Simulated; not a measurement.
{"formula": "Sr8Fe8O23", "space_group": "I4/mmm", "property": "band gap", "method": {"name": "HSE06, without phonons or spin–orbit coupling", "program": "dft", "known_error": "In our tests HSE06 and r²SCAN disagreed on which magnets are half-metals, as on Co₂MnSi and Co₂FeSi, and we have no test of one spin's gap against measurement."}, "notes": ["HSE06 exaggerates a metal's splitting of the spins, and can make a half-metal of one that really has no such gap, or no moments.", "The calculation keeps the crystal's symmetry, so it could miss a gap that needs orbitals or charges to order, or atoms to pair.", "The remaining notes are on the crystal's structure and ground state.", "r²SCAN+U can choose the wrong magnetic order, or give one to a crystal that really has none."], "caution": "The crystal's structure or ground state is in some doubt; see the notes after the results.", "structure": {"cell": {"a": 10.93, "c": 7.701}, "sites": [["Sr", "8i", 0.2516, 0, 0], ["Sr", "8j", 0.2416, 0.5, 0], ["Fe", "4d", 0, 0.5, 0.25], ["Fe", "4e", 0, 0, 0.2453], ["Fe", "8f", 0.25, 0.25, 0.25], ["O", "2a", 0, 0, 0], ["O", "4c", 0, 0.5, 0], ["O", "8h", 0.2382, 0.2382, 0], ["O", "16k", 0.1241, 0.6241, 0.25], ["O", "16m", 0.119, 0.119, 0.2791]], "relaxed_in": "r²SCAN+U (U = 2.5 eV on Fe)", "starting_structure": "a measured one from the Crystallography Open Database"}, "values": {"band_gap_eV": 0.0, "gap_of_one_spin_eV": 1.93, "sizes_of_the_largest_moments_within_atomic_spheres_μB": {"Fe": 3.75, "O": 0.13}}, "ground_state": {"method": "r²SCAN+U", "program": "dft", "energy_above_hull_meV_per_atom": 2, "band_gap_eV": 0.0, "magnetic_order": "ferrimagnetic", "kind_of_order_is_decided_in_this_method": false}, "notes_on_the_results": {"notes": ["It is a half-metal in HSE06: the minority spin has a gap of 1.93 eV, with the Fermi level about 0.8 eV above the gap's lower edge.", "In r²SCAN+U it is a half-metal too.", "The remaining notes are on the crystal's structure and ground state.", "The magnetic order is undecided, since the states that were compared may fill their orbitals differently.", "The Fe ions lie on a symmetry axis and, by a rough count from the net moment, may have their d level partly filled, and no run started from a Jahn–Teller distortion that alternates from ion to ion. So r²SCAN+U could have missed a gap that needs such a distortion, or an order of the orbitals or charges.", "In its magnetic order, a distortion shifts atoms by up to 0.02 Å, which is averaged out in the structure that is given.", "The crystal comes out as a metal with its U, which suits insulators: a U favours moments, and an order of charges or orbitals that would open a gap can be missed."]}, "run_times": {"this_property": ["HSE06 single point with band energies, 2 runs (39 atoms, 45 k-points, bands at 6 k-points, spin-polarised): 9.9 to 14 min each on 32 vCPUs (AMD EPYC).", "PBEsol+U single point, 6 runs (39 atoms, 2×2×2 k-mesh, spin-polarised): 21 to 32 s each on 4 vCPUs (AMD EPYC), summing to 2.7 min.", "PBEsol+U search for the lowest filling of the orbitals (39 atoms, 2×2×2 k-mesh, spin-polarised, light settings): 26 s on 4 vCPUs (AMD EPYC).", "Together these used 13 vCPU-hours."]}}